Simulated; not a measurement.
{"material": "PdTe₂ on 4H-SiC(000-1)", "family": "contacts to silicon carbide", "design": {"semiconductor": "4H-SiC", "face": "(000-1)", "contact": "PdTe2"}, "name": "PdTe₂ on 4H-SiC(000-1)", "semiconductor": "4H-SiC", "semiconductor_face": "(000-1)", "contact": "PdTe2", "contact_structure": "relaxed from COD 2004955", "contact_space_group": "P-3m1", "spin": "none, so any magnetic order is left out", "terminating_element": null, "segregated_element": null, "method": "Periodic cells of alternating semiconductor and contact, each with two interfaces and its own orientation of the contact, which takes the strain. The learned potential PET-MAD chose each cell's endings and arrangement. Our DFT code then relaxed all but the semiconductor's middle in r²SCAN (PAW, 480 eV). A barrier joins r²SCAN's Fermi level to the bulk's HSE06 band edges through the electrostatic potential in that middle, with spin–orbit coupling in the valence edge. It is the named face's, and the interface energy is the mean of that face's and the opposite one's. The interface energy is against the bulk semiconductor and the strained contact, whose strain energy is the learned potential's, at the chemical potentials given, which are in the middle of any range that is left free, and against the pure element for any added atoms. That with no reservoir has each cell at the potentials that favour it least, of those that the two crystals allow. A relaxation has settled once its forces are under 0.12 eV/Å and the next step promises under 0.03 eV, or once they are under 0.35 eV/Å and two steps have gained under 0.03 eV.", "check_against_measurements": {"summary": "This method failed its comparison with measurements on such contacts. Against 8 published barriers of cleanly laid or reacted contacts on bare 6H-SiC, it was 0.39 eV off (root mean square), and 0.18 eV too high on average. Seven more, on oxygen-covered 3C-SiC, were 0.71 eV too low. Over all 15, the difference between two contacts was 0.51 eV off, which is worse than the 0.41 eV of predicting none, and had the right sign in only 12 of 23 pairs that differ by 0.2 eV or more. Most compounds, and interface energies, are unchecked. The calculated gaps are 0.11 to 0.14 eV under the measured ones in Hara's thesis (Kyoto University). So these values are this method's, and aren't known to be a real contact's.", "properties": {}}, "notes": ["on this polar face the barrier is rough, as the potential's slope in the semiconductor's middle is followed in a straight line to the face", "every interface is clean and at 0 K; the search lets the outer 3 to 4 Å of each crystal mix, which for a reactive metal can take up most or all of the contact, as that may be only 11 Å thick", "the search is short and can miss the lowest arrangement, and the barriers have no image lowering or band bending", "the k-mesh is shifted to leave out the zone's centre, so states at a band's very edge aren't sampled; a negative barrier means that the Fermi level lies in the band, and its size is rough", "VASP supplied the band edges' small steps from the k-mesh to the true extrema, and the spin–orbit shift", "the search could add or remove outer atoms, so the element that meets the contact needn't be the one that usually ends this face"], "electron_barrier_eV": 1.55, "hole_barrier_eV": 1.58, "hse06_band_gap_eV": 3.14, "interface_energy_J_per_m2": 1.25, "interface_energy_with_no_reservoir_J_per_m2": 1.92, "values_are": "means over the cells", "cells_without_a_result": 0, "barrier_standard_error_eV": 0.43, "barrier_standard_error_is": "from these cells' scatter", "chemical_potentials_against_the_elements_eV": {"Si": -0.36, "C": -0.36, "Pd": -0.51, "Te": -0.25}, "cells": [{"contact_face": "(0001)", "contact_strains_percent": [-0.0, -0.0], "area_angstrom2": 57.4, "formula": "C63Pd17Si70Te24", "electron_barrier_eV": 1.12, "hole_barrier_eV": 2.02, "interface_energy_J_per_m2": 1.06, "rough_electron_barrier_at_the_opposite_face_eV": 1.06, "k_mesh": [4, 4, 1], "largest_force_eV_per_angstrom": 0.072, "relaxation_settled": true, "thickest_mixed_layer_angstrom": 0.0, "contact_atoms": 41, "contact_atoms_over_3.6_angstrom_from_the_semiconductors": 27, "structure_from_the_learned_potential": {"lattice_angstrom": [[6.152, 5.327, 0.0], [-7.689, 2.664, 0.0], [6.334, 1.218, 42.813]], "species": ["Te", "Te", "Te", "Te", "Pd", "Pd", "Pd", "Si", "Si", "Si", "Si", "Si", "Si", "Si", "C", "C", "C", "C", "C", "C", "C", "Si", "Si", "Si", "Si", "Si", "Si", "Si", "C", "C", "C", "C", "C", "C", "C", "Si", "Si", "Si", "Si", "Si", "Si", "Si", "C", "C", "C", "C", "C", "C", "C", "Si", "Si", "Si", "Si", "Si", "Si", "Si", "C", "C", "C", "C", "C", "C", "C", "Si", "Si", "Si", "Si", "Si", "Si", "Si", "C", "C", "C", "C", "C", "C", "C", "Si", "Si", "Si", "Si", "Si", "Si", "Si", "C", "C", "C", "C", "C", "C", "C", "Si", "Si", "Si", "Si", "Si", "Si", "Si", "C", "C", "C", "C", "C", "C", "C", "Si", "Si", "Si", "Si", "Si", "Si", "Si", "C", "C", "C", "C", "C", "C", "C", "Si", "Si", "Si", "Si", "Si", "Si", "Si", "C", "C", "C", "C", "C", "C", "C", "Si", "Si", "Si", "Si", "Si", "Si", "Si", "Pd", "Pd", "Pd", "Pd", "Pd", "Pd", "Te", "Te", "Te", "Te", "Te", "Te", "Te", "Te", "Pd", "Pd", "Pd", "Pd", "Te", "Te", "Te", "Te", "Te", "Te", "Te", "Te", "Pd", "Pd", "Pd", "Pd", "Te", "Te", "Te", "Te"], "cartesian_positions_angstrom": [[-2.964, 5.68, -12.892], [-1.548, 2.353, -12.876], [-5.062, 2.926, -12.873], [0.641, 5.074, -12.873], [3.286, 5.291, -12.837], [1.253, 2.537, -12.836], [6.08, 5.349, -12.707], [3.094, 5.33, -10.467], [1.514, 2.652, -10.46], [-7.685, 2.667, -10.383], [-3.071, 5.347, -10.367], [0.046, 5.315, -10.354], [-1.542, 2.647, -10.338], [-4.644, 2.688, -10.34], [-3.081, 3.562, -9.795], [-1.509, 6.209, -9.785], [3.056, 3.552, -9.804], [1.566, 6.231, -9.778], [-0.005, 3.546, -9.765], [-1.538, 0.872, -9.749], [-6.17, 3.565, -9.739], [3.068, 3.554, -7.891], [-3.078, 3.558, -7.866], [-1.526, 6.216, -7.865], [1.548, 6.222, -7.868], [-1.538, 0.881, -7.858], [0.002, 3.548, -7.861], [-6.159, 3.56, -7.852], [-1.538, 4.44, -7.261], [4.614, 4.431, -7.266], [-4.614, 4.446, -7.261], [-3.072, 1.782, -7.256], [0.006, 7.105, -7.256], [1.538, 4.444, -7.264], [-0.006, 1.777, -7.244], [-0.001, 1.778, -5.345], [1.539, 4.442, -5.354], [-4.614, 4.443, -5.352], [4.613, 4.437, -5.355], [-3.075, 1.78, -5.349], [-1.538, 4.443, -5.35], [0.003, 7.104, -5.35], [-6.151, 3.552, -4.726], [3.075, 3.553, -4.727], [-3.076, 3.555, -4.726], [-1.537, 6.218, -4.727], [-1.539, 0.886, -4.726], [0.0, 3.555, -4.726], [1.54, 6.217, -4.726], [-6.152, 3.552, -2.832], [3.076, 3.552, -2.832], [-3.076, 3.552, -2.832], [-1.538, 6.215, -2.832], [-1.538, 0.888, -2.832], [0.0, 3.552, -2.832], [1.538, 6.215, -2.832], [-4.614, 2.664, -2.209], [-3.076, 5.327, -2.209], [-1.538, 2.664, -2.209], [0.0, 5.327, -2.209], [0.0, 0.0, -2.209], [1.538, 2.664, -2.209], [3.076, 5.327, -2.209], [-4.614, 2.664, -0.315], [-3.076, 5.327, -0.315], [-1.538, 2.664, -0.315], [0.0, 5.327, -0.315], [0.0, 0.0, -0.315], [1.538, 2.664, -0.315], [3.076, 5.327, -0.315], [-6.152, 3.552, 0.315], [3.076, 3.552, 0.315], [-3.076, 3.552, 0.315], [-1.538, 6.215, 0.315], [-1.538, 0.888, 0.315], [0.0, 3.552, 0.315], [1.538, 6.215, 0.315], [-6.152, 3.552, 2.203], [3.076, 3.552, 2.203], [-3.076, 3.552, 2.203], [-1.538, 6.215, 2.203], [-1.538, 0.888, 2.203], [0.0, 3.552, 2.203], [1.538, 6.215, 2.203], [0.0, 1.776, 2.826], [1.538, 4.44, 2.826], [-4.614, 4.44, 2.826], [4.614, 4.44, 2.826], [-3.076, 1.776, 2.826], [-1.538, 4.44, 2.826], [0.0, 7.103, 2.826], [0.001, 1.776, 4.722], [1.537, 4.441, 4.722], [-4.613, 4.441, 4.719], [4.616, 4.438, 4.719], [-3.078, 1.775, 4.72], [-1.539, 4.438, 4.721], [0.002, 7.103, 4.721], [-6.147, 3.551, 5.354], [3.076, 3.553, 5.353], [-3.079, 3.549, 5.356], [-1.535, 6.212, 5.355], [-1.54, 0.886, 5.351], [-0.0, 3.553, 5.358], [1.537, 6.216, 5.364], [-1.541, 0.886, 7.233], [-6.147, 3.55, 7.238], [3.076, 3.551, 7.236], [-1.534, 6.209, 7.238], [-3.079, 3.546, 7.24], [0.0, 3.552, 7.244], [1.534, 6.211, 7.253], [-7.687, 2.662, 7.843], [-1.541, 2.661, 7.865], [-3.076, 5.321, 7.862], [1.542, 2.663, 7.865], [3.074, 5.325, 7.876], [-0.001, 5.325, 7.897], [-4.614, 2.658, 7.896], [-0.001, 0.002, 9.72], [-1.537, 2.65, 9.751], [-3.073, 5.328, 9.748], [1.546, 2.664, 9.754], [3.081, 5.318, 9.77], [-4.619, 2.66, 9.799], [-0.012, 5.323, 9.804], [-1.532, 0.879, 10.371], [0.0, 3.532, 10.382], [-1.553, 6.235, 10.381], [-6.164, 3.554, 10.391], [3.083, 3.542, 10.394], [-3.066, 3.552, 10.408], [1.542, 6.202, 10.443], [-0.001, 3.218, 12.241], [-1.83, 6.432, 12.247], [-1.291, 0.788, 12.256], [-6.432, 3.717, 12.259], [3.337, 3.614, 12.274], [-3.005, 3.567, 12.282], [1.559, 6.147, 12.327], [-1.394, 4.521, 13.642], [-0.064, 7.178, 13.648], [-2.912, 1.688, 13.664], [1.524, 4.261, 13.7], [-4.652, 4.399, 13.718], [-0.661, 0.416, 15.29], [-0.24, 3.05, 15.63], [-2.776, 5.792, 15.69], [2.904, 5.353, 15.881], [-5.744, 3.202, 15.949], [-4.681, 1.612, 18.873], [-0.82, 0.286, 18.874], [-1.613, 4.287, 18.884], [2.233, 2.948, 18.878], [-6.214, 3.394, 20.246], [-2.365, 2.055, 20.241], [-3.153, 6.064, 20.238], [0.696, 4.716, 20.244], [-3.901, 3.84, 21.591], [-0.06, 2.496, 21.606], [-0.852, 6.508, 21.594], [2.993, 5.174, 21.593], [-4.704, 1.648, 24.163], [-0.827, 0.276, 24.216], [-1.604, 4.279, 24.163], [2.274, 2.928, 24.199], [-6.23, 3.406, 25.607], [-2.403, 2.068, 25.525], [-3.108, 6.041, 25.6], [0.719, 4.721, 25.487], [-3.942, 3.842, 27.023], [-0.139, 2.575, 26.861], [-0.706, 6.455, 26.997], [3.012, 5.16, 26.806]]}, "structure_relaxed_in_r2scan": {"lattice_angstrom": [[6.152, 5.327, 0.0], [-7.689, 2.664, 0.0], [6.477, 1.135, 42.694]], "species": ["Te", "Te", "Te", "Te", "Pd", "Pd", "Pd", "Si", "Si", "Si", "Si", "Si", "Si", "Si", "C", "C", "C", "C", "C", "C", "C", "Si", "Si", "Si", "Si", "Si", "Si", "Si", "C", "C", "C", "C", "C", "C", "C", "Si", "Si", "Si", "Si", "Si", "Si", "Si", "C", "C", "C", "C", "C", "C", "C", "Si", "Si", "Si", "Si", "Si", "Si", "Si", "C", "C", "C", "C", "C", "C", "C", "Si", "Si", "Si", "Si", "Si", "Si", "Si", "C", "C", "C", "C", "C", "C", "C", "Si", "Si", "Si", "Si", "Si", "Si", "Si", "C", "C", "C", "C", "C", "C", "C", "Si", "Si", "Si", "Si", "Si", "Si", "Si", "C", "C", "C", "C", "C", "C", "C", "Si", "Si", "Si", "Si", "Si", "Si", "Si", "C", "C", "C", "C", "C", "C", "C", "Si", "Si", "Si", "Si", "Si", "Si", "Si", "C", "C", "C", "C", "C", "C", "C", "Si", "Si", "Si", "Si", "Si", "Si", "Si", "Pd", "Pd", "Pd", "Pd", "Pd", "Pd", "Te", "Te", "Te", "Te", "Te", "Te", "Te", "Te", "Pd", "Pd", "Pd", "Pd", "Te", "Te", "Te", "Te", "Te", "Te", "Te", "Te", "Pd", "Pd", "Pd", "Pd", "Te", "Te", "Te", "Te"], "cartesian_positions_angstrom": [[-2.896, 5.714, -12.898], [-1.568, 2.306, -12.868], [-5.038, 2.985, -12.854], [0.62, 5.071, -12.858], [3.24, 5.28, -12.856], [1.225, 2.54, -12.842], [6.123, 5.353, -12.764], [3.088, 5.33, -10.473], [1.521, 2.643, -10.468], [-7.68, 2.665, -10.419], [-3.066, 5.349, -10.373], [0.038, 5.309, -10.35], [-1.54, 2.638, -10.341], [-4.649, 2.685, -10.34], [-3.08, 3.559, -9.787], [-1.512, 6.211, -9.776], [3.064, 3.549, -9.804], [1.559, 6.227, -9.765], [-0.002, 3.537, -9.758], [-1.533, 0.87, -9.75], [-6.17, 3.559, -9.728], [3.07, 3.55, -7.897], [-3.076, 3.557, -7.868], [-1.524, 6.216, -7.869], [1.549, 6.221, -7.869], [-1.535, 0.878, -7.867], [0.002, 3.542, -7.865], [-6.16, 3.556, -7.856], [-1.536, 4.439, -7.251], [4.615, 4.43, -7.258], [-4.614, 4.443, -7.252], [-3.069, 1.78, -7.249], [0.006, 7.104, -7.242], [1.54, 4.441, -7.257], [-0.004, 1.774, -7.234], [-0.001, 1.775, -5.345], [1.54, 4.44, -5.355], [-4.613, 4.442, -5.353], [4.614, 4.436, -5.356], [-3.074, 1.778, -5.351], [-1.537, 4.44, -5.352], [0.002, 7.103, -5.349], [-6.15, 3.552, -4.721], [3.076, 3.552, -4.723], [-3.075, 3.553, -4.723], [-1.537, 6.215, -4.723], [-1.538, 0.885, -4.722], [0.001, 3.553, -4.722], [1.54, 6.215, -4.723], [-6.152, 3.552, -2.832], [3.076, 3.552, -2.832], [-3.076, 3.552, -2.832], [-1.538, 6.215, -2.832], [-1.538, 0.888, -2.832], [0.0, 3.552, -2.832], [1.538, 6.215, -2.832], [-4.614, 2.664, -2.209], [-3.076, 5.327, -2.209], [-1.538, 2.664, -2.209], [0.0, 5.327, -2.209], [0.0, 0.0, -2.209], [1.538, 2.664, -2.209], [3.076, 5.327, -2.209], [-4.614, 2.664, -0.315], [-3.076, 5.327, -0.315], [-1.538, 2.664, -0.315], [0.0, 5.327, -0.315], [0.0, 0.0, -0.315], [1.538, 2.664, -0.315], [3.076, 5.327, -0.315], [-6.152, 3.552, 0.315], [3.076, 3.552, 0.315], [-3.076, 3.552, 0.315], [-1.538, 6.215, 0.315], [-1.538, 0.888, 0.315], [0.0, 3.552, 0.315], [1.538, 6.215, 0.315], [-6.152, 3.552, 2.203], [3.076, 3.552, 2.203], [-3.076, 3.552, 2.203], [-1.538, 6.215, 2.203], [-1.538, 0.888, 2.203], [0.0, 3.552, 2.203], [1.538, 6.215, 2.203], [0.0, 1.776, 2.826], [1.538, 4.44, 2.826], [-4.614, 4.44, 2.826], [4.614, 4.44, 2.826], [-3.076, 1.776, 2.826], [-1.538, 4.44, 2.826], [0.0, 7.103, 2.826], [0.0, 1.776, 4.723], [1.538, 4.44, 4.723], [-4.614, 4.44, 4.719], [4.614, 4.438, 4.72], [-3.08, 1.774, 4.721], [-1.539, 4.436, 4.721], [0.0, 7.101, 4.722], [-6.148, 3.551, 5.35], [3.077, 3.552, 5.352], [-3.08, 3.549, 5.352], [-1.537, 6.21, 5.351], [-1.541, 0.886, 5.347], [0.0, 3.554, 5.355], [1.535, 6.214, 5.363], [-1.542, 0.886, 7.232], [-6.146, 3.55, 7.237], [3.075, 3.552, 7.239], [-1.534, 6.21, 7.238], [-3.081, 3.546, 7.24], [0.0, 3.555, 7.244], [1.533, 6.213, 7.259], [-7.688, 2.663, 7.833], [-1.539, 2.662, 7.849], [-3.076, 5.322, 7.857], [1.539, 2.663, 7.857], [3.073, 5.326, 7.878], [-0.003, 5.327, 7.9], [-4.615, 2.659, 7.893], [-0.002, 0.006, 9.708], [-1.536, 2.654, 9.733], [-3.074, 5.329, 9.744], [1.541, 2.67, 9.747], [3.08, 5.321, 9.781], [-4.618, 2.662, 9.805], [-0.015, 5.332, 9.818], [-1.524, 0.886, 10.353], [-0.006, 3.537, 10.379], [-1.562, 6.249, 10.385], [-6.168, 3.562, 10.38], [3.079, 3.537, 10.39], [-3.057, 3.547, 10.39], [1.541, 6.207, 10.456], [-0.037, 3.26, 12.248], [-1.856, 6.502, 12.248], [-1.255, 0.854, 12.238], [-6.43, 3.701, 12.248], [3.289, 3.522, 12.276], [-2.97, 3.552, 12.257], [1.568, 6.15, 12.347], [-1.446, 4.615, 13.661], [-0.063, 7.163, 13.684], [-2.876, 1.699, 13.656], [1.54, 4.228, 13.684], [-4.65, 4.283, 13.668], [-0.576, 0.529, 15.349], [-0.27, 3.168, 15.644], [-2.616, 5.93, 15.777], [2.977, 5.287, 15.844], [-5.678, 3.222, 16.017], [-4.718, 1.594, 18.882], [-0.837, 0.285, 18.875], [-1.655, 4.26, 18.887], [2.206, 2.92, 18.91], [-6.216, 3.372, 20.271], [-2.374, 2.049, 20.254], [-3.166, 6.056, 20.243], [0.66, 4.699, 20.249], [-3.901, 3.822, 21.608], [-0.053, 2.468, 21.642], [-0.879, 6.492, 21.607], [2.957, 5.162, 21.558], [-4.735, 1.664, 24.105], [-0.845, 0.284, 24.196], [-1.631, 4.293, 24.121], [2.225, 2.925, 24.14], [-6.263, 3.412, 25.582], [-2.43, 2.08, 25.488], [-3.116, 6.031, 25.548], [0.72, 4.728, 25.427], [-3.973, 3.83, 26.951], [-0.178, 2.628, 26.859], [-0.65, 6.439, 26.98], [3.021, 5.143, 26.745]]}}, {"contact_face": "(10-10)", "contact_strains_percent": [1.8, 0.8], "area_angstrom2": 65.5, "formula": "C64Pd16Si70Te20", "electron_barrier_eV": 1.98, "hole_barrier_eV": 1.15, "interface_energy_J_per_m2": 1.44, "rough_electron_barrier_at_the_opposite_face_eV": 1.33, "k_mesh": [6, 2, 1], "largest_force_eV_per_angstrom": 0.071, "relaxation_settled": true, "thickest_mixed_layer_angstrom": 0.0, "contact_atoms": 36, "contact_atoms_over_3.6_angstrom_from_the_semiconductors": 20, "structure_from_the_learned_potential": {"lattice_angstrom": [[4.614, 2.664, 0.0], [-6.152, 10.655, 0.0], [4.422, -3.957, 35.681]], "species": ["Te", "Te", "Te", "Pd", "Te", "Te", "Pd", "Pd", "Pd", "Pd", "Si", "Si", "Si", "Si", "Si", "Si", "Si", "Si", "C", "C", "C", "C", "C", "C", "C", "C", "Si", "Si", "Si", "Si", "Si", "Si", "Si", "Si", "C", "C", "C", "C", "C", "C", "C", "C", "Si", "Si", "Si", "Si", "Si", "Si", "Si", "Si", "C", "C", "C", "C", "C", "C", "C", "C", "Si", "Si", "Si", "Si", "Si", "Si", "Si", "Si", "C", "C", "C", "C", "C", "C", "C", "C", "Si", "Si", "Si", "Si", "Si", "Si", "Si", "Si", "C", "C", "C", "C", "C", "C", "C", "C", "Si", "Si", "Si", "Si", "Si", "Si", "Si", "Si", "C", "C", "C", "C", "C", "C", "C", "C", "Si", "Si", "Si", "Si", "Si", "Si", "Si", "Si", "C", "C", "C", "C", "C", "C", "C", "C", "Si", "Si", "Si", "Si", "Si", "Si", "Si", "Si", "C", "C", "C", "C", "C", "C", "C", "C", "Si", "Si", "Si", "Si", "Si", "Si", "Pd", "Pd", "Pd", "Pd", "Pd", "Te", "Te", "Te", "Te", "Te", "Te", "Pd", "Pd", "Pd", "Te", "Te", "Te", "Te", "Te", "Te", "Pd", "Pd", "Pd", "Te", "Te", "Te"], "cartesian_positions_angstrom": [[0.182, 9.948, -15.142], [2.09, 6.797, -14.722], [-1.623, 13.259, -12.884], [-3.437, 5.959, -12.909], [0.272, 4.699, -12.872], [-1.708, 8.157, -12.838], [-2.905, 10.692, -12.745], [1.692, 2.478, -12.72], [-1.485, 2.544, -12.748], [-4.6, 8.42, -12.678], [-3.105, 5.38, -10.551], [-3.063, 10.652, -10.414], [1.55, 2.645, -10.397], [-1.523, 2.656, -10.422], [-4.613, 8.031, -10.392], [-1.547, 13.314, -10.324], [0.017, 5.295, -10.352], [-1.534, 8.017, -10.31], [-4.61, 11.529, -9.769], [-1.534, 6.205, -9.822], [1.542, 6.246, -9.838], [0.005, 8.909, -9.765], [3.068, 3.552, -9.751], [-1.549, 11.548, -9.734], [0.013, 3.527, -9.745], [-3.073, 8.895, -9.725], [1.539, 6.23, -7.91], [-4.611, 11.54, -7.858], [0.006, 8.89, -7.875], [-1.54, 6.21, -7.896], [3.07, 3.555, -7.856], [-1.542, 11.542, -7.845], [0.004, 3.543, -7.858], [-3.076, 8.888, -7.844], [-0.001, 7.105, -7.279], [-3.068, 7.103, -7.258], [1.535, 4.454, -7.264], [-1.539, 4.44, -7.272], [-3.082, 12.434, -7.243], [0.001, 1.771, -7.247], [-1.533, 9.77, -7.24], [-4.617, 9.769, -7.239], [-3.079, 12.434, -5.345], [-0.0, 1.777, -5.348], [-1.535, 9.768, -5.345], [-4.614, 9.769, -5.343], [0.0, 7.103, -5.366], [-3.072, 7.102, -5.354], [1.537, 4.449, -5.358], [-1.54, 4.442, -5.361], [-1.54, 11.544, -4.719], [1.536, 0.889, -4.718], [0.003, 8.877, -4.726], [-3.075, 8.878, -4.722], [1.537, 6.22, -4.728], [-1.535, 6.216, -4.728], [3.073, 3.556, -4.724], [-0.001, 3.556, -4.729], [-1.538, 11.543, -2.832], [1.538, 0.888, -2.832], [0.0, 8.879, -2.832], [-3.076, 8.879, -2.832], [1.538, 6.215, -2.832], [-1.538, 6.215, -2.832], [3.076, 3.552, -2.832], [0.0, 3.552, -2.832], [0.0, 10.655, -2.209], [-3.076, 10.655, -2.209], [-3.076, 5.327, -2.209], [-1.538, 7.991, -2.209], [-1.538, 2.664, -2.209], [0.0, 5.327, -2.209], [0.0, 0.0, -2.209], [1.538, 2.664, -2.209], [0.0, 10.655, -0.315], [-3.076, 10.655, -0.315], [-3.076, 5.327, -0.315], [-1.538, 7.991, -0.315], [-1.538, 2.664, -0.315], [0.0, 5.327, -0.315], [0.0, 0.0, -0.315], [1.538, 2.664, -0.315], [-1.538, 11.543, 0.315], [1.538, 0.888, 0.315], [0.0, 8.879, 0.315], [-3.076, 8.879, 0.315], [1.538, 6.215, 0.315], [-1.538, 6.215, 0.315], [3.076, 3.552, 0.315], [0.0, 3.552, 0.315], [-1.538, 11.543, 2.203], [1.538, 0.888, 2.203], [0.0, 8.879, 2.203], [-3.076, 8.879, 2.203], [1.538, 6.215, 2.203], [-1.538, 6.215, 2.203], [3.076, 3.552, 2.203], [0.0, 3.552, 2.203], [-3.076, 12.431, 2.826], [0.0, 1.776, 2.826], [-1.538, 9.767, 2.826], [-4.614, 9.767, 2.826], [0.0, 7.103, 2.826], [-3.076, 7.103, 2.826], [1.538, 4.44, 2.826], [-1.538, 4.44, 2.826], [-3.078, 12.44, 4.729], [-0.007, 1.77, 4.74], [-1.536, 9.773, 4.713], [-4.616, 9.771, 4.711], [0.006, 7.102, 4.724], [-3.075, 7.104, 4.712], [1.541, 4.435, 4.737], [-1.538, 4.429, 4.726], [-1.536, 11.545, 5.334], [1.544, 0.883, 5.352], [0.003, 8.884, 5.356], [-3.076, 8.879, 5.319], [1.533, 6.214, 5.369], [-1.538, 6.212, 5.343], [3.069, 3.549, 5.403], [0.002, 3.549, 5.362], [-3.083, 8.914, 7.193], [-1.542, 6.204, 7.222], [-1.56, 11.535, 7.222], [0.004, 8.896, 7.244], [-4.58, 11.523, 7.246], [-0.029, 3.528, 7.26], [1.551, 6.189, 7.279], [3.064, 3.568, 7.35], [-1.552, 7.99, 7.797], [-4.606, 8.017, 7.838], [-6.142, 10.636, 7.852], [1.524, 7.993, 7.856], [-3.048, 10.638, 7.853], [-1.541, 2.674, 7.906], [-0.015, 5.322, 7.875], [1.517, 2.634, 7.906], [-1.731, 8.176, 9.62], [-5.69, 10.649, 9.668], [-4.695, 8.382, 9.691], [1.089, 2.318, 9.72], [-2.869, 5.191, 9.72], [-0.299, 5.224, 9.738], [-1.511, 3.137, 10.073], [-2.486, 10.351, 10.013], [-0.163, 7.265, 11.03], [-3.192, 7.15, 11.085], [0.989, 4.043, 11.287], [3.202, 2.307, 11.366], [-1.02, 9.77, 12.255], [1.899, 6.24, 12.54], [-2.061, 6.722, 13.884], [0.233, 3.194, 13.856], [-4.167, 10.198, 14.087], [2.334, 2.038, 15.022], [0.296, 5.671, 14.891], [-1.828, 9.184, 14.984], [-1.526, 11.676, 15.978], [2.479, 4.519, 15.976], [0.51, 8.179, 15.873], [1.164, 1.434, 17.476], [-0.957, 5.091, 17.402], [-3.016, 8.509, 17.627], [1.396, 3.975, 18.396], [-0.637, 7.53, 18.381], [-2.737, 11.039, 18.594], [3.784, 2.921, 19.425], [1.598, 6.49, 19.49], [-0.412, 9.922, 19.527]]}, "structure_relaxed_in_r2scan": {"lattice_angstrom": [[4.614, 2.664, 0.0], [-6.152, 10.655, 0.0], [4.453, -3.892, 35.585]], "species": ["Te", "Te", "Te", "Pd", "Te", "Te", "Pd", "Pd", "Pd", "Pd", "Si", "Si", "Si", "Si", "Si", "Si", "Si", "Si", "C", "C", "C", "C", "C", "C", "C", "C", "Si", "Si", "Si", "Si", "Si", "Si", "Si", "Si", "C", "C", "C", "C", "C", "C", "C", "C", "Si", "Si", "Si", "Si", "Si", "Si", "Si", "Si", "C", "C", "C", "C", "C", "C", "C", "C", "Si", "Si", "Si", "Si", "Si", "Si", "Si", "Si", "C", "C", "C", "C", "C", "C", "C", "C", "Si", "Si", "Si", "Si", "Si", "Si", "Si", "Si", "C", "C", "C", "C", "C", "C", "C", "C", "Si", "Si", "Si", "Si", "Si", "Si", "Si", "Si", "C", "C", "C", "C", "C", "C", "C", "C", "Si", "Si", "Si", "Si", "Si", "Si", "Si", "Si", "C", "C", "C", "C", "C", "C", "C", "C", "Si", "Si", "Si", "Si", "Si", "Si", "Si", "Si", "C", "C", "C", "C", "C", "C", "C", "C", "Si", "Si", "Si", "Si", "Si", "Si", "Pd", "Pd", "Pd", "Pd", "Pd", "Te", "Te", "Te", "Te", "Te", "Te", "Pd", "Pd", "Pd", "Te", "Te", "Te", "Te", "Te", "Te", "Pd", "Pd", "Pd", "Te", "Te", "Te"], "cartesian_positions_angstrom": [[0.155, 9.943, -15.142], [1.994, 6.695, -14.743], [-1.651, 13.129, -12.878], [-3.424, 5.925, -12.943], [0.127, 4.631, -12.837], [-1.779, 8.116, -12.822], [-2.919, 10.686, -12.761], [1.734, 2.593, -12.759], [-1.53, 2.51, -12.742], [-4.56, 8.41, -12.711], [-3.105, 5.369, -10.568], [-3.052, 10.653, -10.418], [1.556, 2.666, -10.413], [-1.516, 2.655, -10.416], [-4.604, 8.038, -10.403], [-1.544, 13.313, -10.327], [0.012, 5.294, -10.342], [-1.535, 8.017, -10.306], [-4.604, 11.538, -9.794], [-1.539, 6.208, -9.818], [1.545, 6.238, -9.84], [0.004, 8.91, -9.777], [3.081, 3.552, -9.75], [-1.541, 11.552, -9.737], [0.016, 3.532, -9.733], [-3.066, 8.896, -9.722], [1.542, 6.23, -7.912], [-4.608, 11.543, -7.869], [0.008, 8.89, -7.884], [-1.54, 6.21, -7.899], [3.076, 3.555, -7.858], [-1.538, 11.542, -7.852], [0.008, 3.544, -7.857], [-3.071, 8.889, -7.848], [0.001, 7.106, -7.275], [-3.068, 7.104, -7.255], [1.541, 4.453, -7.257], [-1.537, 4.44, -7.266], [-3.079, 12.433, -7.242], [0.006, 1.771, -7.242], [-1.529, 9.771, -7.235], [-4.613, 9.772, -7.24], [-3.078, 12.431, -5.346], [0.002, 1.775, -5.347], [-1.533, 9.768, -5.345], [-4.613, 9.77, -5.344], [0.001, 7.104, -5.365], [-3.072, 7.102, -5.355], [1.539, 4.448, -5.356], [-1.54, 4.441, -5.361], [-1.538, 11.545, -4.72], [1.538, 0.889, -4.718], [0.004, 8.878, -4.726], [-3.074, 8.879, -4.724], [1.538, 6.219, -4.728], [-1.534, 6.215, -4.729], [3.074, 3.554, -4.724], [0.0, 3.554, -4.729], [-1.538, 11.543, -2.832], [1.538, 0.888, -2.832], [0.0, 8.879, -2.832], [-3.076, 8.879, -2.832], [1.538, 6.215, -2.832], [-1.538, 6.215, -2.832], [3.076, 3.552, -2.832], [0.0, 3.552, -2.832], [0.0, 10.655, -2.209], [-3.076, 10.655, -2.209], [-3.076, 5.327, -2.209], [-1.538, 7.991, -2.209], [-1.538, 2.664, -2.209], [0.0, 5.327, -2.209], [0.0, 0.0, -2.209], [1.538, 2.664, -2.209], [0.0, 10.655, -0.315], [-3.076, 10.655, -0.315], [-3.076, 5.327, -0.315], [-1.538, 7.991, -0.315], [-1.538, 2.664, -0.315], [0.0, 5.327, -0.315], [0.0, 0.0, -0.315], [1.538, 2.664, -0.315], [-1.538, 11.543, 0.315], [1.538, 0.888, 0.315], [0.0, 8.879, 0.315], [-3.076, 8.879, 0.315], [1.538, 6.215, 0.315], [-1.538, 6.215, 0.315], [3.076, 3.552, 0.315], [0.0, 3.552, 0.315], [-1.538, 11.543, 2.203], [1.538, 0.888, 2.203], [0.0, 8.879, 2.203], [-3.076, 8.879, 2.203], [1.538, 6.215, 2.203], [-1.538, 6.215, 2.203], [3.076, 3.552, 2.203], [0.0, 3.552, 2.203], [-3.076, 12.431, 2.826], [0.0, 1.776, 2.826], [-1.538, 9.767, 2.826], [-4.614, 9.767, 2.826], [0.0, 7.103, 2.826], [-3.076, 7.103, 2.826], [1.538, 4.44, 2.826], [-1.538, 4.44, 2.826], [-3.077, 12.443, 4.728], [-0.006, 1.775, 4.741], [-1.54, 9.774, 4.713], [-4.616, 9.771, 4.711], [0.003, 7.104, 4.726], [-3.077, 7.102, 4.715], [1.542, 4.438, 4.739], [-1.538, 4.432, 4.727], [-1.538, 11.55, 5.331], [1.544, 0.886, 5.346], [-0.003, 8.887, 5.35], [-3.079, 8.879, 5.319], [1.532, 6.217, 5.365], [-1.539, 6.213, 5.345], [3.072, 3.553, 5.402], [0.004, 3.554, 5.361], [-3.08, 8.911, 7.196], [-1.538, 6.207, 7.225], [-1.56, 11.54, 7.218], [-0.002, 8.902, 7.239], [-4.582, 11.525, 7.235], [-0.02, 3.539, 7.262], [1.55, 6.203, 7.276], [3.071, 3.573, 7.349], [-1.554, 7.992, 7.801], [-4.612, 8.021, 7.828], [-6.135, 10.638, 7.86], [1.522, 8.007, 7.856], [-3.047, 10.64, 7.846], [-1.537, 2.69, 7.89], [-0.007, 5.33, 7.883], [1.523, 2.633, 7.902], [-1.739, 8.181, 9.619], [-5.67, 10.641, 9.68], [-4.752, 8.35, 9.674], [1.105, 2.308, 9.709], [-2.939, 5.188, 9.712], [-0.199, 5.232, 9.759], [-1.512, 3.226, 10.044], [-2.5, 10.354, 10.011], [-0.194, 7.266, 11.055], [-3.225, 7.16, 11.068], [1.128, 4.016, 11.27], [3.248, 2.248, 11.398], [-1.03, 9.765, 12.27], [1.978, 6.188, 12.512], [-2.015, 6.707, 13.8], [0.233, 3.211, 13.831], [-4.153, 10.164, 14.072], [2.329, 1.991, 14.99], [0.327, 5.672, 14.839], [-1.825, 9.16, 14.944], [-1.538, 11.613, 15.975], [2.5, 4.482, 15.914], [0.567, 8.172, 15.786], [1.182, 1.424, 17.448], [-1.008, 5.107, 17.341], [-3.011, 8.532, 17.537], [1.382, 3.974, 18.308], [-0.669, 7.526, 18.32], [-2.735, 11.013, 18.549], [3.752, 2.877, 19.354], [1.577, 6.497, 19.363], [-0.425, 9.88, 19.517]]}}], "notes_on_the_results": {"notes": ["the search could add or remove atoms at the chemical potentials given, as if from a reservoir, and the interface energy includes what that gained; had the two crystals been their only source, with pure elements left over, the same cells would give 1.92 J/m², or less if those elements reacted in turn"]}, "run_times": ["structure search with the learned potential PET-MAD, 2 runs (170 to 174 atoms): 769 to 889 s each on 16 vCPUs (AMD EPYC).", "r²SCAN relaxation in our DFT code, 2 runs (170 to 174 atoms): 231 to 292 s each on 16 vCPUs (AMD EPYC).", "r²SCAN single point in our DFT code (174 atoms): 628 s on 16 vCPUs (AMD EPYC).", "r²SCAN single point in our DFT code (170 atoms): 154 s on 16 vCPUs (Intel Xeon)."]}